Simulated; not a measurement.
{"formula": "ThFe4As12", "space_group": "Im-3", "property": "orbital make-up of the electronic states", "method": {"name": "r²SCAN, with Löwdin's projections of the states", "program": "our DFT code", "known_error": "In our tests on 61 crystals, our DFT code and VASP agreed within 0.05 eV on a centre and 1 point on a share nine times in ten, but another choice of orbitals often changes a share by 10 to 60% of itself, and typically moves a centre by 0.1 eV, or by 0.3 for an early metal's d and 0.7 for a metal's p."}, "notes": ["Our DFT code projects the states on free atoms' orbitals, made orthogonal by Löwdin's method, and our own script averages over energy, so counts and shares are approximate.", "A shell's centre is the mean energy of the middle 80% of its filled states, over all its element's atoms, and its marks are the means around their 10% and 90% points. Its count includes its share of the bonds, so a formally empty shell has one too.", "Energies are from the valence-band top, and states are counted down to −12 eV, or −17 for Th 6d, As 4s and As 4p. A shell may have gaps between its marks, so its centre is a mean and needn't be a level. Weight in a distant band can pull a mark far out, and the centre too.", "The shares of the highest filled and the lowest empty state are means over any states that are degenerate with them. Those within 0.3 eV can differ, since a flatter band nearby can outweigh that state.", "In reality the 5f states of Th are much changed by spin–orbit coupling and by correlation, which are left out, so their figures are only a rough guide.", "The rest of the states lies in shells that aren't named, such as most elements' outer s, or in no orbital, as between the atoms. Most metals' empty p shells aren't projected on, so their neighbours' counts and shares take in part of that weight.", "The d shell of Th is wide enough to take in part of the neighbours' states, so its weight in the filled states can be too high.", "The f shell of Th is empty in the free atom, so its count is mixed in from other states, and its weight in the filled states depends much on the projection.", "r²SCAN puts the empty f levels of Th too low, so their share of the lowest empty states can be too high.", "These states are calculated without spin–orbit coupling, which would split Th 5f and Th 6d."], "values": {"filled_shells": {"Th 6d": {"electrons_per_atom": 2.6, "centre_eV": null, "lower_mark_eV": null, "upper_mark_eV": -1.1}, "Th 5f": {"electrons_per_atom": 0.8, "centre_eV": -1.86, "lower_mark_eV": -6.0, "upper_mark_eV": -0.5}, "Fe 3d": {"electrons_per_atom": 7.1, "centre_eV": -1.51, "lower_mark_eV": -3.8, "upper_mark_eV": -0.5}, "As 4s": {"electrons_per_atom": 1.6, "centre_eV": -11.03, "lower_mark_eV": -13.6, "upper_mark_eV": -6.2}, "As 4p": {"electrons_per_atom": 3.3, "centre_eV": -3.62, "lower_mark_eV": -8.1, "upper_mark_eV": -1.1}}, "shares_within_0.3_eV_of_the_valence_band_top_percent": {"Fe 3d": 71, "As 4p": 24, "Th 5f": 2, "As 4s": 1, "Th 6d": 1, "the rest": 2}, "shares_within_0.3_eV_of_the_conduction_band_bottom_percent": {"Fe 3d": 34, "As 4p": 32, "Th 6d": 15, "As 4s": 9, "Th 5f": 6, "the rest": 4}, "shares_of_the_highest_filled_state_percent": {"Fe 3d": 87, "As 4p": 12, "the rest": 1}, "shares_of_the_lowest_empty_state_percent": {"Fe 3d": 38, "As 4p": 30, "Th 6d": 19, "As 4s": 8, "Th 5f": 1, "the rest": 4}}, "structure": {"cell": {"a": 8.277}, "sites": [["Th", "2a", 0, 0, 0], ["Fe", "8c", 0.25, 0.25, 0.25], ["As", "24g", 0, 0.1556, 0.3435]], "relaxed_in": "r²SCAN", "starting_structure": "a calculated one from the Alexandria database"}, "ground_state": {"method": "r²SCAN", "program": "our DFT code", "energy_above_hull_meV_per_atom": 0, "magnetic_order": "none"}, "notes_on_the_results": {"notes": ["Part of Th 6d lies far down, among the s bands, which pull its lower mark down to −11.5 eV, and can pull its centre too, which comes out at −4.56 eV, so neither is given as a value.", "The remaining notes are on the crystal's structure and ground state.", "At its size, the gap in r²SCAN is typically 20 to 40% too narrow, by our tests, and can be under half the real one."]}, "run_times": {"this_property": ["Our DFT code, r²SCAN single point with density of states (17 atoms, 5×5×5 k-mesh, 10×10×10 k-mesh for the density of states): 25 s on 16 vCPUs (Intel Xeon)."]}}